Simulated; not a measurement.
{"formula": "Pd6PtGa2", "space_group": "Fmmm", "property": "relaxed structure and formation energy", "method": {"name": "r²SCAN", "program": "dft", "known_error": "On alloys and other crystals with few anions or none in our tests, it missed measured formation enthalpies by 0.05 eV per atom and volumes by 1.5% on average. Its competing phases and elements may have used any of our builds. Put on one zero, their energies agreed within 0.13 meV per atom in nine of ten, but about one magnetic run in fifty ended in another state."}, "notes": ["A learned potential took the relaxation's first steps, and DFT finished it. No distortion of lower symmetry was looked for, except any that an order of spins or orbitals brings, so the crystal may be unstable against one.", "The values with spin–orbit coupling rest on a further run, with no atom moved. All the others leave it out.", "The hull is built from a list of measured and predicted phases of these elements, in the same method. Most of those were relaxed by a learned potential and then loosely by DFT, which in a few left the potential's cell as it was.", "In our tests the cohesive energies of 22 transition metals missed by 0.4 eV per atom on average, and a compound carries its elements' errors in proportion.", "The states at the Fermi level are averaged over about 0.1 eV.", "A label such as Pd1 counts that element's sites, in the structure's order.", "The formation energy is relative to fcc Pd (ferromagnetic in r²SCAN, unlike the real metal; the moments lower that metal by about 10 meV per Pd atom), fcc Pt and α-Ga.", "Our list of phases has no other structure of this formula, so none was compared."], "values": {"formation_energy_eV_per_atom": -0.416, "energy_above_hull_meV_per_atom": 38, "cohesive_energy_eV_per_atom": 4.41, "band_gap_eV": 0.0, "states_at_fermi_level_per_eV_per_atom": 0.44, "unenhanced_sommerfeld_coefficient_mJ_per_K2_per_mol_of_atoms": 1.04, "density_g_per_cm3": 12.13, "volume_Å3_per_atom": 14.8, "magnetic_order": "none", "formation_energy_with_spin_orbit_eV_per_atom": -0.41, "band_gap_with_spin_orbit_eV": 0.0, "states_at_fermi_level_with_spin_orbit_per_eV_per_atom": 0.46, "dimensions_of_bonding": 3, "is_polar": false, "nearest_neighbours_Å": {"Pd–Ga": 2.59, "Pd–Pt": 2.7}, "neighbours": {"Pd1": "2 Ga at 2.59 Å, 8 Pd (2 at 2.66, 2 at 2.86 and 4 at 2.97 Å) and 2 Pt at 2.70 Å [cuboctahedron]", "Pd2": "3 Ga (2 at 2.62 and 1 at 2.70 Å), 1 Pt at 2.70 Å and 8 Pd at 2.77 to 2.97 Å", "Pt": "8 Pd at 2.70 Å and 4 Ga at 2.77 Å [cuboctahedron]", "Ga": "8 Pd (2 at 2.59, 4 at 2.62 and 2 at 2.70 Å) and 2 Pt at 2.77 Å"}, "shortest_distances_of_other_pairs_Å": {"Ga–Ga": 3.18}, "lowest_mixture_of_other_formulas": [{"formula": "Pd13Ga5", "space_group": "C2/m", "share_of_atoms": 0.8, "formation_energy_eV_per_atom": -0.558, "structure_is_from": "the Materials Project"}, {"formula": "PdPt", "space_group": "R-3m", "share_of_atoms": 0.111, "formation_energy_eV_per_atom": -0.04, "structure_is_from": "the Materials Project"}, {"formula": "Pd3Pt5", "space_group": "R-3m", "share_of_atoms": 0.089, "formation_energy_eV_per_atom": -0.036, "structure_is_from": "Alexandria"}], "energy_above_that_mixture_meV_per_atom": 38}, "structure": {"cell": {"a": 4.076, "b": 10.538, "c": 12.404}, "sites": [["Pd", "8h", 0, 0.3313, 0], ["Pd", "16m", 0, 0.1533, 0.1742], ["Pt", "4a", 0, 0, 0], ["Ga", "8i", 0, 0, 0.3486]], "relaxed_in": "r²SCAN", "before_relaxation": {"source": "a calculated one from the Alexandria database", "space_group": "Fmmm", "cell": {"a": 4.102, "b": 10.687, "c": 12.507}, "sites": [["Pd", "8h", 0, 0.3316, 0], ["Pd", "16m", 0, 0.1542, 0.1736], ["Pt", "4a", 0, 0, 0], ["Ga", "8i", 0, 0, 0.3478]]}}, "notes_on_the_results": {"notes": ["No lower state came from starting with parallel or opposed spins."]}, "run_times": {"relaxation_and_ground_state": ["The learned potential PET-MAD, first guess at the structure, which DFT may not use (9 atoms): 14 s on 4 vCPUs (AMD EPYC).", "r²SCAN single point, 8 runs (9 atoms): from 13 s (320 k-points, light settings) to 26 s (648 k-points) on 4 vCPUs (AMD EPYC), summing to 2.5 min.", "r²SCAN single point, 4 runs (18 atoms, spin-polarised, light settings): from 16 s (160 k-points) to 37 s (180 k-points) on 16 vCPUs (AMD EPYC), summing to 91 s.", "r²SCAN relaxation (9 atoms, 324 k-points, 6 steps): 14 s on 16 vCPUs (AMD EPYC).", "r²SCAN single point with band energies (9 atoms, 375 k-points, bands at 259 k-points): 13 s on 16 vCPUs (AMD EPYC).", "r²SCAN single point with density of states (9 atoms, 192 k-points, 1,536-point k-mesh for the density of states): 12 s on 16 vCPUs (AMD EPYC).", "r²SCAN+SOC single point with density of states (9 atoms, 192 k-points, 1,536-point k-mesh for the density of states): 35 s on 16 vCPUs (AMD EPYC).", "Together these used 55 vCPU-minutes."]}}